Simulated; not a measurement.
{"material": "amorphous Ta₀.₈Al₀.₂O₂.₃ on 4H-SiC", "family": "amorphous insulators on GaN and silicon carbide", "design": {"channel": "4H-SiC", "host": "Ta", "guest": "Al", "share": 0.2, "nitrogen": 0}, "what": "one periodic stack of amorphous Ta₀.₈Al₀.₂O₂.₃ and 4H-SiC(0001), with two interfaces", "formula": "Al6Ta24C120H24O81Si120", "method": "Quenched from the melt with the learned potential PET-MAD, and partly relaxed in r²SCAN with the channel's inner planes held. The barriers use this stack's line-up, HSE06 edges for the channel, and dielectric-dependent PBE0 edges for the vibrating glass. The channel is two mirrored halves, whose backs are capped with hydrogen and face each other across a gap.", "check_against_measurements": {"summary": "Barriers for holes were compared with 18 photoemission values from three groups, mostly of simple oxides on GaN. A change of insulator within one group's values was 0.63 eV off, against 1.03 eV for predicting no change, but among the metal oxides alone it was hardly better than predicting no change. Barriers for electrons failed the same check (1.6 eV off, no better than no change), and oxynitrides, the interface's own dipole and the other properties are unchecked.", "properties": {"barrier for holes": {"bar": "missed, with an error in a change of 0.63 eV, where 0.5 was allowed and predicting no change gives 1.03", "least_change_taken_as_resolved": "0.65 eV"}}, "failed": {"barrier for electrons": "an error in a change of 1.63 eV, against a bar of 0.50 and 1.60 for predicting no change"}}, "known_limit": "Against 12 measured cases on GaN and SiC, ten of this method's conduction edges were within about 0.8 eV, as often high as low. MgO's was about 3 eV too low, and that of an oxide of Al and Ti 1.5 eV too high. So a change in the barrier for electrons between insulators was no better than predicting none.", "caveats": ["By our own rule, a cell is partly crystallised if its cations' strongest Bragg peak is over half a perfect crystal's. Glassy ones have 0.15 to 0.4 of it, and some lie between.", "The hybrid's gaps of these glasses can miss those of real films by about 2 eV either way. Silica's is 9.9 eV against a measured 8.9 (Afanas'ev and Stesmans, 2000), and MgO's barriers on GaN are 2.3 eV for holes and 0.1 for electrons, against a measured 1.2 and 2.8 (Supardan and colleagues, 2019)."], "quench_ps": 13.8, "partly_crystallised": false, "strongest_bragg_peak_of_the_cations": 0.343, "barriers_ev": {"electrons": 0.46, "holes": 2.068}, "r2scan_gap_at_one_k_point_ev": 2.805, "largest_force_left_ev_angstrom": 0.081, "structure_from_learned_potential": {"lattice_angstrom": [[9.228, 5.328, 0.0], [-9.228, 5.328, 0.0], [0.0, 0.0, 45.768]], "sites_fractional": [["Si", 0.9955, 0.4976, 0.5984], ["Si", 0.1668, 0.8372, 0.6004], ["Si", 0.9998, 0.001, 0.599], ["Si", 0.1596, 0.3288, 0.5992], ["Si", 0.3343, 0.6718, 0.599], ["Si", 0.33, 0.1686, 0.5968], ["Si", 0.4982, 0.5044, 0.6001], ["Si", 0.6625, 0.8358, 0.5997], ["Si", 0.5012, 0.0026, 0.5981], ["Si", 0.6689, 0.3348, 0.5975], ["Si", 0.8321, 0.6661, 0.5986], ["Si", 0.8313, 0.1663, 0.5989], ["C", 0.1647, 0.6687, 0.5865], ["C", 0.3329, 0.0012, 0.5852], ["C", 0.1637, 0.1666, 0.5838], ["C", 0.3293, 0.4992, 0.5862], ["C", 0.4995, 0.8361, 0.5841], ["C", 0.5, 0.3368, 0.5861], ["C", 0.6659, 0.6692, 0.586], ["C", 0.832, 0.9999, 0.5857], ["C", 0.6672, 0.1679, 0.5845], ["C", 0.8324, 0.502, 0.5838], ["C", 0.9993, 0.8336, 0.5859], ["C", 0.9966, 0.3322, 0.5848], ["Si", 0.1664, 0.6674, 0.5444], ["Si", 0.333, 0.9995, 0.5438], ["Si", 0.1658, 0.1667, 0.5433], ["Si", 0.3325, 0.4996, 0.5444], ["Si", 0.5001, 0.8338, 0.5436], ["Si", 0.5001, 0.3346, 0.544], ["Si", 0.6664, 0.6672, 0.5442], ["Si", 0.8329, 0.9999, 0.5442], ["Si", 0.6672, 0.1668, 0.5435], ["Si", 0.8333, 0.5005, 0.5433], ["Si", 0.9999, 0.8332, 0.5442], ["Si", 0.9993, 0.3329, 0.5438], ["C", 0.1667, 0.5, 0.5301], ["C", 0.3333, 0.8333, 0.5301], ["C", 0.1667, 1.0, 0.5301], ["C", 0.3333, 0.3333, 0.5301], ["C", 0.5, 0.6667, 0.5301], ["C", 0.5, 0.1667, 0.5301], ["C", 0.6667, 0.5, 0.5301], ["C", 0.8333, 0.8333, 0.5301], ["C", 0.6667, 1.0, 0.5301], ["C", 0.8333, 0.3333, 0.5301], ["C", 0.0, 0.6667, 0.5301], ["C", 0.0, 0.1667, 0.5301], ["Si", 0.1667, 0.5, 0.4887], ["Si", 0.3333, 0.8333, 0.4887], ["Si", 0.1667, 1.0, 0.4887], ["Si", 0.3333, 0.3333, 0.4887], ["Si", 0.5, 0.6667, 0.4887], ["Si", 0.5, 0.1667, 0.4887], ["Si", 0.6667, 0.5, 0.4887], ["Si", 0.8333, 0.8333, 0.4887], ["Si", 0.6667, 1.0, 0.4887], ["Si", 0.8333, 0.3333, 0.4887], ["Si", 0.0, 0.6667, 0.4887], ["Si", 0.0, 0.1667, 0.4887], ["C", 0.1667, 0.6667, 0.475], ["C", 0.3333, 0.0, 0.475], ["C", 0.1667, 0.1667, 0.475], ["C", 0.3333, 0.5, 0.475], ["C", 0.5, 0.8333, 0.475], ["C", 0.5, 0.3333, 0.475], ["C", 0.6667, 0.6667, 0.475], ["C", 0.8333, 0.0, 0.475], ["C", 0.6667, 0.1667, 0.475], ["C", 0.8333, 0.5, 0.475], ["C", 0.0, 0.8333, 0.475], ["C", 0.0, 0.3333, 0.475], ["Si", 0.1667, 0.6667, 0.4337], ["Si", 0.3333, 0.0, 0.4337], ["Si", 0.1667, 0.1667, 0.4337], ["Si", 0.3333, 0.5, 0.4337], ["Si", 0.5, 0.8333, 0.4337], ["Si", 0.5, 0.3333, 0.4337], ["Si", 0.6667, 0.6667, 0.4337], ["Si", 0.8333, 0.0, 0.4337], ["Si", 0.6667, 0.1667, 0.4337], ["Si", 0.8333, 0.5, 0.4337], ["Si", 0.0, 0.8333, 0.4337], ["Si", 0.0, 0.3333, 0.4337], ["C", 1.0, 0.5, 0.4201], ["C", 0.1667, 0.8333, 0.4201], ["C", 0.0, 0.0, 0.4201], ["C", 0.1667, 0.3333, 0.4201], ["C", 0.3333, 0.6667, 0.4201], ["C", 0.3333, 0.1667, 0.4201], ["C", 0.5, 0.5, 0.4201], ["C", 0.6667, 0.8333, 0.4201], ["C", 0.5, 1.0, 0.4201], ["C", 0.6667, 0.3333, 0.4201], ["C", 0.8333, 0.6667, 0.4201], ["C", 0.8333, 0.1667, 0.4201], ["Si", 1.0, 0.5, 0.3787], ["Si", 0.1667, 0.8333, 0.3787], ["Si", 0.0, 0.0, 0.3787], ["Si", 0.1667, 0.3333, 0.3787], ["Si", 0.3333, 0.6667, 0.3787], ["Si", 0.3333, 0.1667, 0.3787], ["Si", 0.5, 0.5, 0.3787], ["Si", 0.6667, 0.8333, 0.3787], ["Si", 0.5, 1.0, 0.3787], ["Si", 0.6667, 0.3333, 0.3787], ["Si", 0.8333, 0.6667, 0.3787], ["Si", 0.8333, 0.1667, 0.3787], ["C", 0.1667, 0.6667, 0.3649], ["C", 0.3333, 0.0, 0.3649], ["C", 0.1667, 0.1667, 0.3649], ["C", 0.3333, 0.5, 0.3649], ["C", 0.5, 0.8333, 0.3649], ["C", 0.5, 0.3333, 0.3649], ["C", 0.6667, 0.6667, 0.3649], ["C", 0.8333, 0.0, 0.3649], ["C", 0.6667, 0.1667, 0.3649], ["C", 0.8333, 0.5, 0.3649], ["C", 0.0, 0.8333, 0.3649], ["C", 0.0, 0.3333, 0.3649], ["H", 0.1667, 0.6667, 0.3416], ["H", 0.3333, 0.0, 0.3416], ["H", 0.1667, 0.1667, 0.3416], ["H", 0.3333, 0.5, 0.3416], ["H", 0.5, 0.8333, 0.3416], ["H", 0.5, 0.3333, 0.3416], ["H", 0.6667, 0.6667, 0.3416], ["H", 0.8333, 0.0, 0.3416], ["H", 0.6667, 0.1667, 0.3416], ["H", 0.8333, 0.5, 0.3416], ["H", 0.0, 0.8333, 0.3416], ["H", 0.0, 0.3333, 0.3416], ["Si", 0.0012, 0.5059, 0.0022], ["Si", 0.1702, 0.8394, 0.9996], ["Si", 0.0032, 0.0011, 0.0002], ["Si", 0.169, 0.3367, 0.9999], ["Si", 0.3355, 0.6726, 0.9994], ["Si", 0.3357, 0.1701, 0.0006], ["Si", 0.5034, 0.5016, 0.9996], ["Si", 0.6694, 0.8363, 0.9992], ["Si", 0.4989, 1.0, 0.9996], ["Si", 0.6661, 0.3374, 0.9997], ["Si", 0.8324, 0.6711, 0.999], ["Si", 0.8338, 0.1691, 0.9998], ["C", 0.1688, 0.6717, 0.0137], ["C", 0.335, 0.0026, 0.0144], ["C", 0.167, 0.1698, 0.0136], ["C", 0.3353, 0.5036, 0.0123], ["C", 0.5027, 0.8356, 0.0135], ["C", 0.501, 0.3357, 0.0143], ["C", 0.6672, 0.6692, 0.0138], ["C", 0.8363, 0.004, 0.0132], ["C", 0.6671, 0.169, 0.0125], ["C", 0.8334, 0.5045, 0.0134], ["C", 0.0013, 0.8342, 0.0136], ["C", 0.0011, 0.3363, 0.0136], ["Si", 0.1673, 0.6681, 0.0551], ["Si", 0.3336, 0.0003, 0.0551], ["Si", 0.1665, 0.1672, 0.0549], ["Si", 0.334, 0.5008, 0.0545], ["Si", 0.5005, 0.8335, 0.0547], ["Si", 0.5003, 0.3337, 0.0551], ["Si", 0.6667, 0.6671, 0.0548], ["Si", 0.8338, 0.0007, 0.0547], ["Si", 0.6664, 0.1669, 0.0545], ["Si", 0.833, 0.5011, 0.055], ["Si", 0.0001, 0.8332, 0.0549], ["Si", 0.0001, 0.3333, 0.0551], ["C", 0.1667, 0.5, 0.0686], ["C", 0.3333, 0.8333, 0.0686], ["C", 0.1667, 1.0, 0.0686], ["C", 0.3333, 0.3333, 0.0686], ["C", 0.5, 0.6667, 0.0686], ["C", 0.5, 0.1667, 0.0686], ["C", 0.6667, 0.5, 0.0686], ["C", 0.8333, 0.8333, 0.0686], ["C", 0.6667, 1.0, 0.0686], ["C", 0.8333, 0.3333, 0.0686], ["C", 0.0, 0.6667, 0.0686], ["C", 0.0, 0.1667, 0.0686], ["Si", 0.1667, 0.5, 0.11], ["Si", 0.3333, 0.8333, 0.11], ["Si", 0.1667, 1.0, 0.11], ["Si", 0.3333, 0.3333, 0.11], ["Si", 0.5, 0.6667, 0.11], ["Si", 0.5, 0.1667, 0.11], ["Si", 0.6667, 0.5, 0.11], ["Si", 0.8333, 0.8333, 0.11], ["Si", 0.6667, 1.0, 0.11], ["Si", 0.8333, 0.3333, 0.11], ["Si", 0.0, 0.6667, 0.11], ["Si", 0.0, 0.1667, 0.11], ["C", 0.1667, 0.6667, 0.1238], ["C", 0.3333, 0.0, 0.1238], ["C", 0.1667, 0.1667, 0.1238], ["C", 0.3333, 0.5, 0.1238], ["C", 0.5, 0.8333, 0.1238], ["C", 0.5, 0.3333, 0.1238], ["C", 0.6667, 0.6667, 0.1238], ["C", 0.8333, 0.0, 0.1238], ["C", 0.6667, 0.1667, 0.1238], ["C", 0.8333, 0.5, 0.1238], ["C", 0.0, 0.8333, 0.1238], ["C", 0.0, 0.3333, 0.1238], ["Si", 0.1667, 0.6667, 0.1651], ["Si", 0.3333, 0.0, 0.1651], ["Si", 0.1667, 0.1667, 0.1651], ["Si", 0.3333, 0.5, 0.1651], ["Si", 0.5, 0.8333, 0.1651], ["Si", 0.5, 0.3333, 0.1651], ["Si", 0.6667, 0.6667, 0.1651], ["Si", 0.8333, 0.0, 0.1651], ["Si", 0.6667, 0.1667, 0.1651], ["Si", 0.8333, 0.5, 0.1651], ["Si", 0.0, 0.8333, 0.1651], ["Si", 0.0, 0.3333, 0.1651], ["C", 1.0, 0.5, 0.1787], ["C", 0.1667, 0.8333, 0.1787], ["C", 0.0, 0.0, 0.1787], ["C", 0.1667, 0.3333, 0.1787], ["C", 0.3333, 0.6667, 0.1787], ["C", 0.3333, 0.1667, 0.1787], ["C", 0.5, 0.5, 0.1787], ["C", 0.6667, 0.8333, 0.1787], ["C", 0.5, 1.0, 0.1787], ["C", 0.6667, 0.3333, 0.1787], ["C", 0.8333, 0.6667, 0.1787], ["C", 0.8333, 0.1667, 0.1787], ["Si", 1.0, 0.5, 0.2201], ["Si", 0.1667, 0.8333, 0.2201], ["Si", 0.0, 0.0, 0.2201], ["Si", 0.1667, 0.3333, 0.2201], ["Si", 0.3333, 0.6667, 0.2201], ["Si", 0.3333, 0.1667, 0.2201], ["Si", 0.5, 0.5, 0.2201], ["Si", 0.6667, 0.8333, 0.2201], ["Si", 0.5, 1.0, 0.2201], ["Si", 0.6667, 0.3333, 0.2201], ["Si", 0.8333, 0.6667, 0.2201], ["Si", 0.8333, 0.1667, 0.2201], ["C", 0.1667, 0.6667, 0.2338], ["C", 0.3333, 0.0, 0.2338], ["C", 0.1667, 0.1667, 0.2338], ["C", 0.3333, 0.5, 0.2338], ["C", 0.5, 0.8333, 0.2338], ["C", 0.5, 0.3333, 0.2338], ["C", 0.6667, 0.6667, 0.2338], ["C", 0.8333, 0.0, 0.2338], ["C", 0.6667, 0.1667, 0.2338], ["C", 0.8333, 0.5, 0.2338], ["C", 0.0, 0.8333, 0.2338], ["C", 0.0, 0.3333, 0.2338], ["H", 0.1667, 0.6667, 0.2572], ["H", 0.3333, 0.0, 0.2572], ["H", 0.1667, 0.1667, 0.2572], ["H", 0.3333, 0.5, 0.2572], ["H", 0.5, 0.8333, 0.2572], ["H", 0.5, 0.3333, 0.2572], ["H", 0.6667, 0.6667, 0.2572], ["H", 0.8333, 0.0, 0.2572], ["H", 0.6667, 0.1667, 0.2572], ["H", 0.8333, 0.5, 0.2572], ["H", 0.0, 0.8333, 0.2572], ["H", 0.0, 0.3333, 0.2572], ["O", 0.3255, 0.1663, 0.9657], ["O", 0.1955, 0.6968, 0.913], ["O", 0.2387, 0.0376, 0.8662], ["Al", 0.8394, 0.8468, 0.9468], ["Ta", 0.4941, 0.2255, 0.809], ["Ta", 0.2579, 0.0029, 0.7377], ["O", 0.1101, 0.0969, 0.683], ["O", 0.974, 0.4833, 0.6335], ["Ta", 0.575, 0.7274, 0.8255], ["Ta", 0.9213, 0.9252, 0.7765], ["Ta", 0.8244, 0.4979, 0.6577], ["O", 0.7136, 0.3516, 0.7403], ["O", 0.0024, 0.5029, 0.9656], ["O", 0.6728, 0.0214, 0.7404], ["O", 0.393, 0.1161, 0.6802], ["O", 0.8296, 0.8956, 0.7406], ["O", 0.5024, 0.6582, 0.8639], ["O", 0.353, 0.6899, 0.6338], ["O", 0.6539, 0.205, 0.7905], ["Ta", 0.4635, 0.5058, 0.7601], ["Ta", 0.4296, 0.1422, 0.885], ["O", 0.0034, 0.1139, 0.8656], ["O", 0.6342, 0.7145, 0.6902], ["Al", 0.8395, 0.3239, 0.8032], ["Al", 0.0472, 0.6754, 0.717], ["Ta", 0.6471, 0.0449, 0.6657], ["O", 0.3164, 0.5509, 0.6803], ["O", 0.3289, 0.6892, 0.964], ["O", 0.9983, 0.5674, 0.6837], ["O", 0.846, 0.1869, 0.9629], ["O", 0.9177, 0.7548, 0.7877], ["O", 0.67, 0.5893, 0.7694], ["Ta", 0.6527, 0.8533, 0.7204], ["Ta", 0.63, 0.7826, 0.894], ["Ta", 0.3569, 0.8378, 0.9357], ["O", 0.1281, 0.2999, 0.6342], ["O", 0.0003, 0.0902, 0.8021], ["O", 0.0014, 0.4116, 0.9082], ["Ta", 0.9935, 0.1606, 0.6636], ["O", 0.1592, 0.344, 0.9631], ["Al", 0.6531, 0.1643, 0.7516], ["O", 0.8228, 0.6814, 0.9628], ["O", 0.6919, 0.8464, 0.9641], ["O", 0.1738, 0.863, 0.6365], ["O", 0.4796, 0.1149, 0.7388], ["O", 0.4979, 0.2735, 0.8475], ["O", 0.7117, 0.9057, 0.8579], ["O", 0.6248, 0.6239, 0.9133], ["O", 0.0184, 0.612, 0.7563], ["O", 0.9364, 0.5774, 0.8607], ["O", 0.7493, 0.887, 0.8036], ["Ta", 0.2926, 0.8227, 0.8028], ["O", 0.0283, 0.3179, 0.6865], ["O", 0.8178, 0.5162, 0.9185], ["O", 0.2267, 0.6203, 0.7912], ["O", 0.5107, 0.4314, 0.7263], ["O", 0.5003, 0.5274, 0.6359], ["O", 0.4601, 0.5828, 0.7998], ["O", 0.4595, 0.827, 0.8192], ["Ta", 0.6313, 0.4669, 0.9352], ["O", 0.0064, 0.9817, 0.9641], ["O", 0.668, 0.3555, 0.9644], ["O", 0.1121, 0.9991, 0.7607], ["O", 0.3104, 0.1636, 0.6323], ["O", 0.9552, 0.341, 0.7741], ["Ta", 0.129, 0.5012, 0.7607], ["O", 0.4415, 0.3267, 0.7842], ["O", 0.8323, 0.8931, 0.9093], ["O", 0.8331, 0.4868, 0.8029], ["Ta", 0.2148, 0.0269, 0.6614], ["O", 0.8321, 0.649, 0.6352], ["O", 0.6674, 0.4291, 0.6837], ["O", 0.1605, 0.8678, 0.7068], ["O", 0.8466, 0.2131, 0.8303], ["O", 0.5161, 0.3144, 0.9102], ["Ta", 0.0029, 0.3522, 0.9455], ["O", 0.6445, 0.8357, 0.6352], ["O", 0.5243, 0.8718, 0.6869], ["O", 0.4852, 0.9816, 0.9644], ["O", 0.1384, 0.0869, 0.9163], ["O", 0.8684, 0.6544, 0.723], ["O", 0.5137, 0.4938, 0.9642], ["O", 0.1668, 0.5888, 0.7217], ["O", 0.1836, 0.8566, 0.9633], ["Ta", 0.8729, 0.0558, 0.8349], ["O", 0.0107, 0.008, 0.6346], ["O", 0.3574, 0.0356, 0.8085], ["O", 0.809, 0.0278, 0.6834], ["O", 0.3131, 0.1864, 0.7231], ["Al", 0.137, 0.5053, 0.6869], ["O", 0.258, 0.4293, 0.7542], ["O", 0.7072, 0.6413, 0.8312], ["Ta", 0.0569, 0.9786, 0.8829], ["Ta", 0.5218, 0.273, 0.7089], ["O", 0.654, 0.1833, 0.6897], ["O", 0.5075, 0.8331, 0.9135], ["Ta", 0.4891, 0.6669, 0.6609], ["O", 0.8256, 0.1525, 0.6356], ["O", 0.5194, 0.0188, 0.6337], ["O", 0.9511, 0.8585, 0.8467], ["O", 0.0175, 0.7947, 0.9015], ["O", 0.5196, 0.7009, 0.7435], ["O", 0.2893, 0.8717, 0.763], ["O", 0.543, 0.0751, 0.8765], ["Al", 0.2034, 0.0223, 0.9445], ["Ta", 0.8989, 0.6775, 0.8289], ["O", 0.6885, 0.3423, 0.6329], ["Ta", 0.9953, 0.6076, 0.8997], ["Ta", 0.8102, 0.5481, 0.757], ["O", 0.3339, 0.0007, 0.9193], ["O", 0.123, 0.7621, 0.8225]]}, "structure_after_r2scan": {"lattice_angstrom": [[9.228, 5.328, 0.0], [-9.228, 5.328, 0.0], [0.0, 0.0, 45.768]], "sites_fractional": [["Si", 0.9959, 0.4956, 0.5982], ["Si", 0.1672, 0.8354, 0.5998], ["Si", 0.0006, 0.999, 0.5984], ["Si", 0.1599, 0.3271, 0.5992], ["Si", 0.3347, 0.6689, 0.5992], ["Si", 0.3313, 0.1684, 0.5962], ["Si", 0.4986, 0.5016, 0.5995], ["Si", 0.6627, 0.8332, 0.5995], ["Si", 0.5017, 0.0003, 0.5981], ["Si", 0.6696, 0.3332, 0.5975], ["Si", 0.8324, 0.6635, 0.599], ["Si", 0.8316, 0.164, 0.5988], ["C", 0.1654, 0.6668, 0.5866], ["C", 0.3338, 0.0004, 0.5852], ["C", 0.1644, 0.1655, 0.5836], ["C", 0.3295, 0.4973, 0.5861], ["C", 0.4992, 0.8337, 0.5842], ["C", 0.5012, 0.3354, 0.5857], ["C", 0.6668, 0.6674, 0.5861], ["C", 0.8322, 0.9979, 0.5857], ["C", 0.6674, 0.1661, 0.5846], ["C", 0.833, 0.5005, 0.5838], ["C", 0.999, 0.8312, 0.5858], ["C", 0.997, 0.3306, 0.5849], ["Si", 0.1665, 0.6669, 0.5444], ["Si", 0.3332, 0.9994, 0.5438], ["Si", 0.1658, 0.1666, 0.5432], ["Si", 0.3323, 0.4991, 0.5444], ["Si", 0.5, 0.8334, 0.5436], ["Si", 0.5004, 0.3343, 0.5438], ["Si", 0.6668, 0.667, 0.5442], ["Si", 0.8329, 0.9994, 0.5441], ["Si", 0.6673, 0.1665, 0.5436], ["Si", 0.8334, 0.5003, 0.5433], ["Si", 0.9997, 0.8325, 0.5441], ["Si", 0.9992, 0.3325, 0.5438], ["C", 0.1667, 0.5, 0.5301], ["C", 0.3333, 0.8333, 0.5301], ["C", 0.1667, 1.0, 0.5301], ["C", 0.3333, 0.3333, 0.5301], ["C", 0.5, 0.6667, 0.5301], ["C", 0.5, 0.1667, 0.5301], ["C", 0.6667, 0.5, 0.5301], ["C", 0.8333, 0.8333, 0.5301], ["C", 0.6667, 1.0, 0.5301], ["C", 0.8333, 0.3333, 0.5301], ["C", 0.0, 0.6667, 0.5301], ["C", 0.0, 0.1667, 0.5301], ["Si", 0.1667, 0.5, 0.4887], ["Si", 0.3333, 0.8333, 0.4887], ["Si", 0.1667, 1.0, 0.4887], ["Si", 0.3333, 0.3333, 0.4887], ["Si", 0.5, 0.6667, 0.4887], ["Si", 0.5, 0.1667, 0.4887], ["Si", 0.6667, 0.5, 0.4887], ["Si", 0.8333, 0.8333, 0.4887], ["Si", 0.6667, 1.0, 0.4887], ["Si", 0.8333, 0.3333, 0.4887], ["Si", 0.0, 0.6667, 0.4887], ["Si", 0.0, 0.1667, 0.4887], ["C", 0.1667, 0.6667, 0.475], ["C", 0.3333, 0.0, 0.475], ["C", 0.1667, 0.1667, 0.475], ["C", 0.3333, 0.5, 0.475], ["C", 0.5, 0.8333, 0.475], ["C", 0.5, 0.3333, 0.475], ["C", 0.6667, 0.6667, 0.475], ["C", 0.8333, 0.0, 0.475], ["C", 0.6667, 0.1667, 0.475], ["C", 0.8333, 0.5, 0.475], ["C", 0.0, 0.8333, 0.475], ["C", 0.0, 0.3333, 0.475], ["Si", 0.1667, 0.6667, 0.4337], ["Si", 0.3333, 0.0, 0.4337], ["Si", 0.1667, 0.1667, 0.4337], ["Si", 0.3333, 0.5, 0.4337], ["Si", 0.5, 0.8333, 0.4337], ["Si", 0.5, 0.3333, 0.4337], ["Si", 0.6667, 0.6667, 0.4337], ["Si", 0.8333, 0.0, 0.4337], ["Si", 0.6667, 0.1667, 0.4337], ["Si", 0.8333, 0.5, 0.4337], ["Si", 0.0, 0.8333, 0.4337], ["Si", 0.0, 0.3333, 0.4337], ["C", 1.0, 0.5, 0.4201], ["C", 0.1667, 0.8333, 0.4201], ["C", 0.0, 0.0, 0.4201], ["C", 0.1667, 0.3333, 0.4201], ["C", 0.3333, 0.6667, 0.4201], ["C", 0.3333, 0.1667, 0.4201], ["C", 0.5, 0.5, 0.4201], ["C", 0.6667, 0.8333, 0.4201], ["C", 0.5, 1.0, 0.4201], ["C", 0.6667, 0.3333, 0.4201], ["C", 0.8333, 0.6667, 0.4201], ["C", 0.8333, 0.1667, 0.4201], ["Si", 1.0, 0.5, 0.3787], ["Si", 0.1667, 0.8333, 0.3787], ["Si", 0.0, 0.0, 0.3787], ["Si", 0.1667, 0.3333, 0.3787], ["Si", 0.3333, 0.6667, 0.3787], ["Si", 0.3333, 0.1667, 0.3787], ["Si", 0.5, 0.5, 0.3787], ["Si", 0.6667, 0.8333, 0.3787], ["Si", 0.5, 1.0, 0.3787], ["Si", 0.6667, 0.3333, 0.3787], ["Si", 0.8333, 0.6667, 0.3787], ["Si", 0.8333, 0.1667, 0.3787], ["C", 0.1667, 0.6667, 0.3649], ["C", 0.3333, 0.0, 0.3649], ["C", 0.1667, 0.1667, 0.3649], ["C", 0.3333, 0.5, 0.3649], ["C", 0.5, 0.8333, 0.3649], ["C", 0.5, 0.3333, 0.3649], ["C", 0.6667, 0.6667, 0.3649], ["C", 0.8333, 0.0, 0.3649], ["C", 0.6667, 0.1667, 0.3649], ["C", 0.8333, 0.5, 0.3649], ["C", 0.0, 0.8333, 0.3649], ["C", 0.0, 0.3333, 0.3649], ["H", 0.1667, 0.6667, 0.3416], ["H", 0.3333, 0.0, 0.3416], ["H", 0.1667, 0.1667, 0.3416], ["H", 0.3333, 0.5, 0.3416], ["H", 0.5, 0.8333, 0.3416], ["H", 0.5, 0.3333, 0.3416], ["H", 0.6667, 0.6667, 0.3416], ["H", 0.8333, 0.0, 0.3416], ["H", 0.6667, 0.1667, 0.3416], ["H", 0.8333, 0.5, 0.3416], ["H", 0.0, 0.8333, 0.3416], ["H", 0.0, 0.3333, 0.3416], ["Si", 0.0004, 0.503, 0.0022], ["Si", 0.1692, 0.8362, 0.9998], ["Si", 0.0017, 0.9981, 0.0002], ["Si", 0.1688, 0.3337, 0.0002], ["Si", 0.3347, 0.6692, 0.0001], ["Si", 0.3346, 0.1669, 0.0005], ["Si", 0.5025, 0.4983, 0.9999], ["Si", 0.6683, 0.8333, 0.9995], ["Si", 0.498, 0.9966, 0.9997], ["Si", 0.6653, 0.3337, 0.0003], ["Si", 0.8312, 0.6677, 0.9992], ["Si", 0.8323, 0.1654, 0.0002], ["C", 0.1677, 0.6687, 0.0137], ["C", 0.3344, 0.0001, 0.0143], ["C", 0.1663, 0.167, 0.0135], ["C", 0.3349, 0.5008, 0.0125], ["C", 0.502, 0.8329, 0.0137], ["C", 0.4999, 0.3324, 0.0144], ["C", 0.6662, 0.6663, 0.0139], ["C", 0.8354, 0.0012, 0.0134], ["C", 0.666, 0.1657, 0.0127], ["C", 0.833, 0.5017, 0.0135], ["C", 0.0004, 0.8316, 0.0136], ["C", 0.0004, 0.3338, 0.0138], ["Si", 0.167, 0.6677, 0.0551], ["Si", 0.3336, 0.9999, 0.055], ["Si", 0.1662, 0.1666, 0.0549], ["Si", 0.334, 0.5003, 0.0546], ["Si", 0.5005, 0.833, 0.0548], ["Si", 0.4999, 0.333, 0.0551], ["Si", 0.6664, 0.6665, 0.0548], ["Si", 0.8337, 0.0002, 0.0548], ["Si", 0.666, 0.1661, 0.0546], ["Si", 0.833, 0.5008, 0.055], ["Si", 0.9999, 0.8326, 0.0548], ["Si", 1.0, 0.3329, 0.0552], ["C", 0.1667, 0.5, 0.0686], ["C", 0.3333, 0.8333, 0.0686], ["C", 0.1667, 1.0, 0.0686], ["C", 0.3333, 0.3333, 0.0686], ["C", 0.5, 0.6667, 0.0686], ["C", 0.5, 0.1667, 0.0686], ["C", 0.6667, 0.5, 0.0686], ["C", 0.8333, 0.8333, 0.0686], ["C", 0.6667, 1.0, 0.0686], ["C", 0.8333, 0.3333, 0.0686], ["C", 0.0, 0.6667, 0.0686], ["C", 0.0, 0.1667, 0.0686], ["Si", 0.1667, 0.5, 0.11], ["Si", 0.3333, 0.8333, 0.11], ["Si", 0.1667, 1.0, 0.11], ["Si", 0.3333, 0.3333, 0.11], ["Si", 0.5, 0.6667, 0.11], ["Si", 0.5, 0.1667, 0.11], ["Si", 0.6667, 0.5, 0.11], ["Si", 0.8333, 0.8333, 0.11], ["Si", 0.6667, 1.0, 0.11], ["Si", 0.8333, 0.3333, 0.11], ["Si", 0.0, 0.6667, 0.11], ["Si", 0.0, 0.1667, 0.11], ["C", 0.1667, 0.6667, 0.1238], ["C", 0.3333, 0.0, 0.1238], ["C", 0.1667, 0.1667, 0.1238], ["C", 0.3333, 0.5, 0.1238], ["C", 0.5, 0.8333, 0.1238], ["C", 0.5, 0.3333, 0.1238], ["C", 0.6667, 0.6667, 0.1238], ["C", 0.8333, 0.0, 0.1238], ["C", 0.6667, 0.1667, 0.1238], ["C", 0.8333, 0.5, 0.1238], ["C", 0.0, 0.8333, 0.1238], ["C", 0.0, 0.3333, 0.1238], ["Si", 0.1667, 0.6667, 0.1651], ["Si", 0.3333, 0.0, 0.1651], ["Si", 0.1667, 0.1667, 0.1651], ["Si", 0.3333, 0.5, 0.1651], ["Si", 0.5, 0.8333, 0.1651], ["Si", 0.5, 0.3333, 0.1651], ["Si", 0.6667, 0.6667, 0.1651], ["Si", 0.8333, 0.0, 0.1651], ["Si", 0.6667, 0.1667, 0.1651], ["Si", 0.8333, 0.5, 0.1651], ["Si", 0.0, 0.8333, 0.1651], ["Si", 0.0, 0.3333, 0.1651], ["C", 1.0, 0.5, 0.1787], ["C", 0.1667, 0.8333, 0.1787], ["C", 0.0, 0.0, 0.1787], ["C", 0.1667, 0.3333, 0.1787], ["C", 0.3333, 0.6667, 0.1787], ["C", 0.3333, 0.1667, 0.1787], ["C", 0.5, 0.5, 0.1787], ["C", 0.6667, 0.8333, 0.1787], ["C", 0.5, 1.0, 0.1787], ["C", 0.6667, 0.3333, 0.1787], ["C", 0.8333, 0.6667, 0.1787], ["C", 0.8333, 0.1667, 0.1787], ["Si", 1.0, 0.5, 0.2201], ["Si", 0.1667, 0.8333, 0.2201], ["Si", 0.0, 0.0, 0.2201], ["Si", 0.1667, 0.3333, 0.2201], ["Si", 0.3333, 0.6667, 0.2201], ["Si", 0.3333, 0.1667, 0.2201], ["Si", 0.5, 0.5, 0.2201], ["Si", 0.6667, 0.8333, 0.2201], ["Si", 0.5, 1.0, 0.2201], ["Si", 0.6667, 0.3333, 0.2201], ["Si", 0.8333, 0.6667, 0.2201], ["Si", 0.8333, 0.1667, 0.2201], ["C", 0.1667, 0.6667, 0.2338], ["C", 0.3333, 0.0, 0.2338], ["C", 0.1667, 0.1667, 0.2338], ["C", 0.3333, 0.5, 0.2338], ["C", 0.5, 0.8333, 0.2338], ["C", 0.5, 0.3333, 0.2338], ["C", 0.6667, 0.6667, 0.2338], ["C", 0.8333, 0.0, 0.2338], ["C", 0.6667, 0.1667, 0.2338], ["C", 0.8333, 0.5, 0.2338], ["C", 0.0, 0.8333, 0.2338], ["C", 0.0, 0.3333, 0.2338], ["H", 0.1667, 0.6667, 0.2572], ["H", 0.3333, 0.0, 0.2572], ["H", 0.1667, 0.1667, 0.2572], ["H", 0.3333, 0.5, 0.2572], ["H", 0.5, 0.8333, 0.2572], ["H", 0.5, 0.3333, 0.2572], ["H", 0.6667, 0.6667, 0.2572], ["H", 0.8333, 0.0, 0.2572], ["H", 0.6667, 0.1667, 0.2572], ["H", 0.8333, 0.5, 0.2572], ["H", 0.0, 0.8333, 0.2572], ["H", 0.0, 0.3333, 0.2572], ["O", 0.3243, 0.1606, 0.9656], ["O", 0.192, 0.6856, 0.9142], ["O", 0.2476, 0.0246, 0.8661], ["Al", 0.8364, 0.8408, 0.9473], ["Ta", 0.494, 0.1979, 0.8087], ["Ta", 0.261, 0.9774, 0.74], ["O", 0.1156, 0.0928, 0.6827], ["O", 0.9747, 0.4797, 0.6335], ["Ta", 0.576, 0.6976, 0.8261], ["Ta", 0.9201, 0.8987, 0.7766], ["Ta", 0.8273, 0.4924, 0.6579], ["O", 0.7181, 0.3269, 0.7408], ["O", 0.0016, 0.4975, 0.9655], ["O", 0.6737, 0.9956, 0.7403], ["O", 0.3968, 0.1063, 0.6784], ["O", 0.8318, 0.8698, 0.7402], ["O", 0.5016, 0.6365, 0.8644], ["O", 0.3528, 0.6816, 0.6342], ["O", 0.6542, 0.1792, 0.7906], ["Ta", 0.4622, 0.4764, 0.7605], ["Ta", 0.439, 0.1333, 0.8857], ["O", 0.0066, 0.0944, 0.8645], ["O", 0.6371, 0.6954, 0.6894], ["Al", 0.839, 0.2988, 0.8035], ["Al", 0.0484, 0.6526, 0.7187], ["Ta", 0.6473, 0.0239, 0.6647], ["O", 0.3174, 0.5361, 0.6804], ["O", 0.3288, 0.6826, 0.9645], ["O", 0.0026, 0.5548, 0.6841], ["O", 0.8431, 0.1807, 0.9634], ["O", 0.9147, 0.7265, 0.7878], ["O", 0.6676, 0.5601, 0.7705], ["Ta", 0.6531, 0.8271, 0.7205], ["Ta", 0.627, 0.7685, 0.8944], ["Ta", 0.3572, 0.8286, 0.9362], ["O", 0.1285, 0.2972, 0.6343], ["O", 0.9948, 0.0684, 0.8008], ["O", 0.999, 0.3977, 0.9086], ["Ta", 0.9946, 0.1523, 0.6631], ["O", 0.1592, 0.3392, 0.9634], ["Al", 0.6575, 0.1405, 0.7516], ["O", 0.8197, 0.6753, 0.963], ["O", 0.6898, 0.8412, 0.9645], ["O", 0.1756, 0.861, 0.6361], ["O", 0.4842, 0.0921, 0.7389], ["O", 0.5044, 0.2508, 0.8471], ["O", 0.7117, 0.8825, 0.8576], ["O", 0.6197, 0.6099, 0.9136], ["O", 0.0195, 0.5876, 0.7575], ["O", 0.9344, 0.553, 0.8612], ["O", 0.7494, 0.8578, 0.8038], ["Ta", 0.295, 0.7935, 0.8032], ["O", 0.0263, 0.304, 0.6874], ["O", 0.8174, 0.5081, 0.9193], ["O", 0.2235, 0.5887, 0.7922], ["O", 0.5097, 0.4026, 0.7269], ["O", 0.5016, 0.5205, 0.6353], ["O", 0.4593, 0.553, 0.8006], ["O", 0.4606, 0.7991, 0.8196], ["Ta", 0.6299, 0.4581, 0.936], ["O", 0.003, 0.9777, 0.9642], ["O", 0.6665, 0.3472, 0.9649], ["O", 0.1155, 0.971, 0.7636], ["O", 0.3162, 0.1704, 0.6319], ["O", 0.9529, 0.3135, 0.7742], ["Ta", 0.1272, 0.474, 0.7611], ["O", 0.4375, 0.2965, 0.7839], ["O", 0.8264, 0.8774, 0.9096], ["O", 0.8341, 0.4619, 0.8034], ["Ta", 0.219, 0.0283, 0.6594], ["O", 0.8328, 0.6446, 0.6357], ["O", 0.6742, 0.4093, 0.6851], ["O", 0.1626, 0.8429, 0.7102], ["O", 0.8446, 0.1881, 0.8307], ["O", 0.5167, 0.3041, 0.9108], ["Ta", 0.0012, 0.3443, 0.9464], ["O", 0.6449, 0.8322, 0.6354], ["O", 0.5261, 0.8509, 0.6868], ["O", 0.4849, 0.9754, 0.9644], ["O", 0.1356, 0.0689, 0.9156], ["O", 0.8687, 0.63, 0.7242], ["O", 0.5117, 0.4865, 0.9645], ["O", 0.1675, 0.5659, 0.7225], ["O", 0.1823, 0.8509, 0.9635], ["Ta", 0.8729, 0.0317, 0.8343], ["O", 0.0149, 0.0057, 0.6341], ["O", 0.3582, 0.0079, 0.8089], ["O", 0.8126, 0.0126, 0.6822], ["O", 0.3124, 0.1543, 0.7232], ["Al", 0.1376, 0.4907, 0.687], ["O", 0.2585, 0.4046, 0.7543], ["O", 0.7106, 0.6181, 0.8326], ["Ta", 0.0645, 0.9629, 0.8817], ["Ta", 0.5231, 0.2462, 0.7086], ["O", 0.6499, 0.1568, 0.6902], ["O", 0.5023, 0.8188, 0.9133], ["Ta", 0.488, 0.6559, 0.6608], ["O", 0.8263, 0.1465, 0.6356], ["O", 0.5194, 0.0102, 0.6338], ["O", 0.9585, 0.8426, 0.8447], ["O", 0.0149, 0.7781, 0.8994], ["O", 0.5224, 0.6739, 0.7437], ["O", 0.3015, 0.8441, 0.7635], ["O", 0.5564, 0.0679, 0.8802], ["Al", 0.2065, 0.015, 0.9445], ["Ta", 0.9036, 0.6559, 0.8292], ["O", 0.69, 0.3411, 0.6329], ["Ta", 0.9935, 0.5903, 0.9001], ["Ta", 0.8096, 0.5217, 0.7579], ["O", 0.3348, 0.9915, 0.9195], ["O", 0.1243, 0.7356, 0.823]]}, "definitions": "The barrier for holes is the channel's valence edge less the insulator's, and that for electrons is the insulator's conduction edge less the channel's. By our own rule, the glass's valence edge passes over one filled level for every 20 anions, which in oxides usually puts it 0.2 to 0.7 eV under the highest, and with nitrogen can put it further. Its conduction edge passes over up to as many empty levels that are spread over fewer than ten atoms.", "run_times": ["r²SCAN and HSE06 on the channel's crystal (8 atoms): 8 s on 16 vCPUs (Intel Xeon).", "melt, quench and vibrations of the glass with PET-MAD, 6 runs (99 atoms): 953 to 1,958 s each on 4 vCPUs (AMD EPYC, Intel Xeon).", "r²SCAN relaxation of the glass in the DFT code, 6 runs (99 atoms): 158 to 726 s each on 16 vCPUs (AMD EPYC, Intel Xeon).", "levels of the glass in the DFT code, once with HSE06 and twice with dielectric-dependent PBE0, 6 runs (99 atoms): 234 to 569 s each on 16 vCPUs (AMD EPYC, Intel Xeon).", "melt and quench of the insulator on the channel with PET-MAD, 10 runs (279 atoms): 725 to 3,157 s each on 16 vCPUs (AMD EPYC, Intel Xeon).", "r²SCAN relaxation of the stack in the DFT code, 10 runs (375 atoms): 165 to 939 s each on 16 vCPUs (AMD EPYC, Intel Xeon)."]}